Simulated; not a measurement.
{"formula": "AgHg2PaI6", "space_group": "P-3m1", "property": "orbital make-up of the electronic states", "method": {"name": "r²SCAN+rVV10, with Löwdin's projections of the states", "program": "our DFT code", "known_error": "In our tests on 61 crystals, our DFT code and VASP agreed within 0.05 eV on a centre and 1 point on a share nine times in ten, but another choice of orbitals often changes a share by 10 to 60% of itself, and typically moves a centre by 0.1 eV, or by 0.3 for an early metal's d and 0.7 for a metal's p."}, "notes": ["Our DFT code projects the states on free atoms' orbitals, made orthogonal by Löwdin's method, and our own script averages over energy, so counts and shares are approximate.", "A shell's centre is the mean energy of the middle 80% of its filled states, over all its element's atoms, and its marks are the means around their 10% and 90% points. Its count includes its share of the bonds, so a formally empty shell has one too.", "In reality the 5f states of Pa are much changed by spin–orbit coupling and by correlation, which are left out, so their figures are only a rough guide.", "The shares of the highest filled and the lowest empty state are means over any states that are degenerate with them. Those within 0.3 eV can differ, since a flatter band nearby can outweigh that state.", "The d shell of Pa is wide enough to take in part of the neighbours' states, so its weight in the filled states can be too high.", "These states are calculated without spin–orbit coupling, which would split Hg 5d and I 5p.", "The remaining notes are on the crystal's structure and ground state.", "Few compounds of Pa have been made, so a missing competing phase is likelier than usual.", "Where empty 5f levels set the gap, that in r²SCAN+rVV10 can be far narrower than a hybrid functional's, and we haven't tested it against measurement.", "With spin–orbit coupling a gap in r²SCAN+rVV10 is usually too narrow, so it needn't be nearer the real one than the gap without."], "caution": "Some of these results are doubtful; see the notes after them.", "structure": {"cell": {"a": 8.168, "c": 6.945}, "sites": [["Ag", "1a", 0, 0, 0], ["Hg", "2d", "1/3", "2/3", 0.2335], ["Pa", "1b", 0, 0, 0.5], ["I", "6i", 0.1704, 0.8296, 0.7439]], "relaxed_in": "r²SCAN+rVV10", "starting_structure": "a calculated one from the Alexandria database"}, "values": {"filled_shells": {"Ag 4d": {"electrons_per_atom": 9.9, "centre_eV": -3.15, "lower_mark_eV": -3.9, "upper_mark_eV": -1.3}, "Hg 5d": {"electrons_per_atom": 10.0, "centre_eV": -4.14, "lower_mark_eV": -4.2, "upper_mark_eV": -4.1}, "Pa 6d": {"electrons_per_atom": 2.9, "centre_eV": null, "lower_mark_eV": null, "upper_mark_eV": -1.5}, "Pa 5f": {"electrons_per_atom": 1.8, "centre_eV": -1.25, "lower_mark_eV": -2.5, "upper_mark_eV": -0.3}, "I 5p": {"electrons_per_atom": 5.1, "centre_eV": -1.91, "lower_mark_eV": -3.5, "upper_mark_eV": -0.5}}, "shares_within_0.3_eV_of_the_valence_band_top_percent": {"I 5p": 49, "Ag 4d": 10, "Pa 5f": 5, "Pa 6d": 1, "the rest": 35}, "shares_within_0.3_eV_of_the_conduction_band_bottom_percent": {"Pa 5f": 93, "I 5p": 5, "the rest": 1}, "shares_of_the_highest_filled_state_percent": {"I 5p": 28, "Ag 4d": 3, "Pa 5f": 2, "the rest": 67}, "shares_of_the_lowest_empty_state_percent": {"Pa 5f": 99}}, "ground_state": {"method": "r²SCAN+rVV10", "program": "our DFT code", "energy_above_hull_meV_per_atom": 54, "magnetic_order": "none"}, "notes_on_the_results": {"notes": ["Part of Pa 6d lies far down, among the s bands, which pull its lower mark down to −12.1 eV, and can pull its centre too, which comes out at −3.83 eV, so neither is given as a value.", "Energies are from the valence-band top, and states are counted down to −12 eV, or −17 for Hg 5d, Pa 6d and I 5p. A shell may have gaps between its marks, so its centre is a mean and needn't be a level. Weight in a distant band can pull a mark far out, and the centre too.", "The rest of the states lies in shells that aren't named, such as most elements' outer s, or in no orbital, as between the atoms. At the highest filled state it is so large that the named shells are a poor description. Most metals' empty p shells aren't projected on, so their neighbours' counts and shares take in part of that weight."]}, "run_times": {"this_property": ["Our DFT code, r²SCAN+rVV10 single point with density of states (10 atoms, 4×4×4 k-mesh, 8×8×8 k-mesh for the density of states): 40 s on 16 vCPUs (Intel Xeon)."]}}